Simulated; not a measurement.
{"material": "amorphous SiO₂/largely crystalline HfO₂ with an oxide layer of 75% Ge and 25% Zr", "family": "dipole layers between amorphous silica and largely crystalline hafnia", "design": {"dopant": "Zr", "codopant": "Ge", "share": 75}, "added_cations_1e14_per_cm2": {"Ge": 5.44, "Zr": 1.81}, "method": "Learned potentials made this structure. NEP89 quenched the two films, and PET-MAD relaxed them, and then, with every mass set to 25 u, melted the middle of the stack at 5000 K, held it at 3200 K for 4.5 ps, cooled it to 1400 K in 9 ps and then to 100 K, and relaxed it. r²SCAN at 500 eV (PAW, Γ point, dipole correction) then relaxed it for up to 12 steps, towards 0.12 eV/Å. Atoms tagged 0 stayed where the potentials put them, and those tagged 2 moved as one body. The undoped stacks' and crystalline oxides' values were calculated beforehand in the DFT code, with the same PAW files. A threshold shift is the vacuum step of a blank, which is the same stack with a layer of HfO₂, less this stack's.", "check_against_measurements": "This method missed its check: for six elements, differences between mean shifts were 0.32 V off, where 0.25 was allowed and predicting no change gives 0.44. That supports a large change's direction, and not its size. The other quantities are unchecked. No measured shift was compared for Ge. No measured shift was compared for Zr.", "limits": "There is no silicon channel, gate metal or fixed charge, and the layer was put at the interface by hand. The potentials have no explicit long-range electrostatics. PET-MAD's energies favour large dipoles more than r²SCAN's do, so it probably exaggerates differences between layers. The slab's free faces can set its gap. The melt's height is fixed by an assumed volume for each oxide, which the added thickness mostly repeats.", "note": "This is one small glass. Its step scatters from glass to glass by 0.6 to 1.2 V, depending on the layer, so only the mean of many is a prediction. A state's shares are as the DFT code divides it among the atoms, and another division would give other shares.", "zero_of_the_shifts": "The blank only adds HfO₂ to HfO₂, which should shift nothing, yet its vacuum step lies 0.26 ± 0.05 V from that of the stack with no layer, for an unknown cause. So the zero of these shifts is unsure by about that much, and those from the blank were mostly more negative than the measured ones. This layer's mean shift is negative from the blank and positive from the stack with no layer, so the calculation doesn't show which way it moves a threshold.", "threshold_shift_of_all_cells_V": {"mean": -0.076, "standard_error": 0.07, "cells": 124, "mean_from_the_stack_with_no_layer": 0.179}, "r2SCAN": {"vacuum_step_hafnia_less_silica_eV": -2.078, "slab_gap_eV": 3.312, "highest_filled_state_shares": {"O": 0.93, "Si": 0.07, "Hf": 0.0, "Zr": 0.0, "Ge": 0.0}, "lowest_empty_state_shares": {"O": 0.58, "Si": 0.01, "Hf": 0.11, "Zr": 0.02, "Ge": 0.27}, "threshold_shift_V": 0.452, "largest_force_left_eV_per_angstrom": 0.054, "dopants": {"Ge": {"effective_coordination_number": 4.45, "oxygen_bond_angstrom": 1.799, "share_of_its_oxygens_on_Si": 0.17, "share_of_its_oxygens_on_Hf": 0.7}, "Zr": {"effective_coordination_number": 4.79, "oxygen_bond_angstrom": 2.051, "share_of_its_oxygens_on_Si": 0.33, "share_of_its_oxygens_on_Hf": 0.44}}, "Si_O_Si_bridges": 41, "oxygens_on_one_Si": 13, "O_O_bonds": 0}, "structure_from_the_learned_potentials": {"cell_angstrom": [10.5, 10.5, 29.0], "elements": "O Si O O O O O O O O O O O Si Si Si O O Si Si O O O O Si Si O Si Si O Si O Si O O O O Si O Si Si O O O Si O O O O O Si O O O O O O O Si O Si O Si O O Si Si Si Si O O O O Hf O O O Hf O O O Hf O O Hf O O Hf Hf O O Hf O O O O Hf O O O O Hf Hf O Hf O Hf Hf O Hf O O O Hf O O Hf O O Hf O O O Hf Hf O Hf O O O O Hf Hf O O Hf O O O O O Hf O O O O Zr O Ge O Ge O O Zr Ge O O O Ge O O O Ge O O O O Ge", "tags": "100110001110111100110010000011100110110001111101011010011110000111001100121121222111221122211111122121222221211212221121221121112212211221112221111111111111111111111111", "positions_angstrom": [[0.751, 10.11, 7.87], [8.002, 7.991, 6.097], [7.133, 3.147, 7.468], [7.889, 6.578, 9.53], [0.155, 3.785, 10.091], [8.863, 3.274, 5.56], [6.727, 7.056, 5.71], [1.797, 2.548, 8.547], [7.314, 7.296, 14.343], [6.645, 4.26, 13.238], [3.552, 6.798, 11.01], [3.029, 1.208, 6.633], [5.833, 4.079, 18.361], [7.819, 9.421, 10.838], [0.956, 4.465, 11.31], [8.268, 7.398, 13.057], [7.755, 9.486, 5.435], [6.931, 1.698, 5.211], [5.618, 4.572, 12.005], [2.925, 10.233, 11.55], [6.109, 5.636, 7.843], [7.339, 0.576, 7.572], [10.048, 1.389, 10.284], [2.779, 5.827, 8.449], [5.842, 5.8, 6.256], [6.678, 1.872, 8.338], [9.803, 2.257, 8.016], [6.895, 0.259, 6.013], [5.049, 9.136, 9.505], [2.193, 6.944, 13.803], [10.323, 7.458, 15.051], [10.271, 7.116, 8.228], [10.006, 3.238, 6.697], [3.235, 1.218, 12.055], [4.878, 3.146, 11.776], [5.298, 10.439, 6.015], [5.97, 5.279, 10.604], [8.547, 1.695, 10.872], [10.113, 4.796, 7.143], [2.876, 5.554, 6.849], [8.895, 7.682, 8.887], [7.341, 2.031, 9.802], [8.55, 2.82, 12.004], [6.549, 9.677, 9.847], [1.441, 9.554, 9.097], [2.372, 3.694, 11.542], [8.03, 8.326, 7.682], [1.215, 5.951, 10.707], [1.516, 6.285, 6.264], [9.932, 5.883, 15.291], [3.401, 2.764, 12.343], [4.183, 9.732, 8.181], [8.166, 0.293, 11.573], [0.881, 2.665, 6.048], [4.234, 6.1, 6.125], [9.116, 8.837, 10.002], [1.786, 10.418, 10.399], [4.2, 9.543, 10.818], [2.404, 6.616, 9.842], [3.01, 3.944, 6.656], [10.464, 6.344, 6.804], [6.355, 4.455, 5.441], [4.367, 0.51, 7.218], [1.192, 7.969, 15.801], [2.015, 8.099, 9.356], [6.31, 6.257, 9.321], [2.219, 2.569, 6.967], [7.271, 3.165, 5.855], [0.307, 2.409, 9.256], [5.314, 7.552, 9.293], [9.401, 7.14, 5.798], [5.075, 1.674, 8.121], [3.799, 2.024, 20.152], [9.057, 10.058, 23.361], [2.484, 1.968, 17.983], [0.32, 7.285, 20.076], [5.557, 8.595, 21.968], [9.345, 5.733, 19.657], [2.057, 0.818, 21.781], [2.058, 3.343, 21.969], [7.308, 0.852, 23.737], [2.693, 8.862, 14.75], [3.915, 7.035, 20.09], [8.712, 9.97, 17.933], [7.306, 7.476, 22.257], [3.806, 6.103, 23.728], [2.283, 0.31, 15.389], [5.68, 7.503, 15.426], [2.058, 10.06, 23.362], [3.808, 8.91, 23.788], [9.055, 0.812, 21.778], [5.606, 5.751, 19.663], [4.535, 7.997, 13.792], [3.992, 8.454, 16.312], [2.147, 7.539, 18.313], [7.099, 7.199, 20.2], [8.829, 4.259, 13.272], [3.808, 0.852, 23.732], [2.058, 8.593, 21.97], [7.425, 2.09, 20.022], [5.558, 6.069, 21.776], [3.978, 8.321, 18.398], [3.807, 2.228, 22.262], [9.057, 3.338, 21.972], [5.557, 4.812, 23.358], [7.304, 3.662, 23.787], [3.806, 7.479, 22.259], [1.932, 5.832, 19.608], [7.306, 8.91, 23.784], [5.372, 0.539, 19.699], [5.566, 9.568, 18.407], [0.308, 3.659, 23.787], [7.521, 4.731, 19.984], [5.558, 10.061, 23.361], [9.059, 8.589, 21.969], [0.304, 6.1, 23.737], [8.985, 0.721, 19.592], [6.878, 8.857, 16.443], [9.061, 6.062, 21.776], [1.967, 0.858, 19.619], [2.052, 6.067, 21.778], [3.808, 3.662, 23.787], [0.433, 4.648, 20.088], [0.262, 8.172, 18.056], [0.307, 7.473, 22.262], [5.262, 1.686, 18.132], [7.246, 8.488, 18.686], [0.178, 1.787, 20.104], [0.308, 8.909, 23.789], [7.307, 6.103, 23.729], [0.22, 4.404, 12.724], [2.057, 4.811, 23.36], [7.306, 2.225, 22.263], [0.573, 9.978, 18.939], [9.511, 8.453, 16.112], [0.308, 2.224, 22.261], [5.557, 3.344, 21.967], [2.457, 9.392, 12.812], [5.387, 5.618, 15.72], [3.48, 9.959, 19.582], [5.56, 0.818, 21.78], [9.057, 4.81, 23.361], [0.305, 0.85, 23.733], [0.477, 5.824, 17.82], [8.929, 7.34, 18.378], [8.507, 5.974, 12.391], [2.296, 2.214, 15.887], [8.526, 0.661, 15.276], [4.11, 3.032, 18.321], [5.66, 7.049, 18.096], [3.543, 6.847, 12.764], [4.526, 5.367, 12.988], [0.745, 3.404, 16.218], [5.098, 3.934, 14.86], [10.156, 4.707, 16.654], [3.34, 2.968, 13.998], [8.82, 4.504, 17.906], [3.56, 4.596, 19.121], [7.45, 3.427, 18.733], [8.149, 2.065, 17.687], [7.392, 10.01, 20.061], [3.883, 3.38, 16.5], [7.944, 2.218, 15.913], [8.838, 3.574, 15.27], [7.517, 8.378, 12.021], [6.32, 2.486, 15.439], [9.757, 7.921, 13.608], [8.341, 9.729, 16.221]]}, "structure_after_r2SCAN": {"cell_angstrom": [10.5, 10.5, 29.0], "elements": "O Si O O O O O O O O O O O Si Si Si O O Si Si O O O O Si Si O Si Si O Si O Si O O O O Si O Si Si O O O Si O O O O O Si O O O O O O O Si O Si O Si O O Si Si Si Si O O O O Hf O O O Hf O O O Hf O O Hf O O Hf Hf O O Hf O O O O Hf O O O O Hf Hf O Hf O Hf Hf O Hf O O O Hf O O Hf O O Hf O O O Hf Hf O Hf O O O O Hf Hf O O Hf O O O O O Hf O O O O Zr O Ge O Ge O O Zr Ge O O O Ge O O O Ge O O O O Ge", "tags": "100110001110111100110010000011100110110001111101011010011110000111001100121121222111221122211111122121222221211212221121221121112212211221112221111111111111111111111111", "positions_angstrom": [[0.669, 10.005, 7.657], [8.002, 7.991, 6.097], [7.133, 3.147, 7.468], [7.908, 6.558, 9.509], [0.098, 3.885, 9.989], [8.863, 3.274, 5.56], [6.727, 7.056, 5.71], [1.797, 2.548, 8.547], [7.149, 7.297, 14.184], [6.582, 4.322, 13.139], [3.529, 6.84, 10.907], [3.029, 1.208, 6.633], [5.612, 4.167, 18.094], [7.767, 9.474, 10.766], [0.897, 4.552, 11.215], [8.081, 7.427, 12.884], [7.755, 9.486, 5.435], [6.931, 1.698, 5.211], [5.558, 4.594, 11.91], [2.845, 10.279, 11.361], [6.109, 5.636, 7.843], [7.339, 0.576, 7.572], [10.077, 1.463, 10.322], [2.779, 5.827, 8.449], [5.842, 5.8, 6.256], [6.678, 1.872, 8.338], [9.803, 2.257, 8.016], [6.895, 0.259, 6.013], [5.052, 9.168, 9.489], [2.073, 6.962, 13.64], [10.138, 7.507, 14.788], [10.271, 7.116, 8.228], [10.006, 3.238, 6.697], [3.139, 1.263, 11.873], [4.823, 3.164, 11.684], [5.298, 10.439, 6.015], [5.929, 5.294, 10.53], [8.55, 1.715, 10.874], [10.113, 4.796, 7.143], [2.876, 5.554, 6.849], [8.895, 7.682, 8.887], [7.355, 2.052, 9.796], [8.522, 2.824, 12.017], [6.52, 9.801, 9.777], [1.43, 9.56, 8.884], [2.315, 3.766, 11.383], [8.03, 8.326, 7.682], [1.158, 6.051, 10.656], [1.516, 6.285, 6.264], [9.774, 5.915, 14.992], [3.316, 2.801, 12.175], [4.183, 9.732, 8.181], [8.174, 0.298, 11.555], [0.881, 2.665, 6.048], [4.234, 6.1, 6.125], [9.079, 8.851, 9.993], [1.818, 10.502, 10.114], [4.18, 9.562, 10.787], [2.362, 6.663, 9.777], [3.01, 3.944, 6.656], [10.464, 6.344, 6.804], [6.355, 4.455, 5.441], [4.367, 0.51, 7.218], [0.968, 8.106, 15.523], [2.008, 8.134, 9.251], [6.326, 6.285, 9.294], [2.219, 2.569, 6.967], [7.271, 3.165, 5.855], [0.299, 2.463, 9.248], [5.37, 7.6, 9.286], [9.401, 7.14, 5.798], [5.075, 1.674, 8.121], [3.588, 2.162, 19.855], [8.823, 10.182, 23.056], [2.278, 2.066, 17.712], [0.096, 7.388, 19.784], [5.322, 8.718, 21.663], [9.122, 5.828, 19.38], [1.823, 0.941, 21.476], [1.824, 3.467, 21.665], [7.073, 0.975, 23.432], [2.518, 8.936, 14.514], [3.697, 7.155, 19.79], [8.594, 10.031, 17.636], [7.072, 7.6, 21.953], [3.571, 6.226, 23.424], [2.104, 0.372, 15.165], [5.512, 7.558, 15.287], [1.823, 10.184, 23.058], [3.574, 9.034, 23.484], [8.821, 0.936, 21.473], [5.377, 5.873, 19.35], [4.41, 8.047, 13.617], [3.797, 8.546, 16.071], [1.914, 7.637, 18.017], [6.824, 7.348, 19.901], [8.763, 4.363, 13.159], [3.573, 0.976, 23.428], [1.823, 8.716, 21.665], [7.191, 2.22, 19.754], [5.324, 6.192, 21.471], [3.737, 8.441, 18.128], [3.573, 2.351, 21.957], [8.823, 3.462, 21.668], [5.323, 4.935, 23.053], [7.07, 3.786, 23.483], [3.571, 7.602, 21.954], [1.71, 5.936, 19.307], [7.072, 9.034, 23.48], [5.159, 0.648, 19.402], [5.34, 9.653, 18.156], [0.074, 3.783, 23.483], [7.281, 4.868, 19.715], [5.324, 10.185, 23.056], [8.824, 8.713, 21.665], [0.07, 6.224, 23.433], [8.768, 0.86, 19.261], [6.668, 9.048, 16.162], [8.826, 6.185, 21.472], [1.734, 0.965, 19.328], [1.817, 6.19, 21.474], [3.573, 3.785, 23.482], [0.221, 4.747, 19.789], [0.026, 8.271, 17.79], [0.072, 7.596, 21.958], [5.034, 1.77, 17.841], [7.042, 8.619, 18.392], [-0.053, 1.904, 19.802], [0.073, 9.033, 23.484], [7.072, 6.227, 23.424], [0.163, 4.474, 12.625], [1.822, 4.934, 23.056], [7.072, 2.348, 21.958], [0.392, 10.081, 18.653], [9.242, 8.408, 15.861], [0.073, 2.348, 21.957], [5.323, 3.468, 21.662], [2.265, 9.449, 12.584], [5.237, 5.66, 15.533], [3.254, 10.085, 19.296], [5.325, 0.942, 21.476], [8.823, 4.933, 23.056], [0.071, 0.973, 23.428], [0.24, 5.928, 17.525], [8.693, 7.424, 18.134], [8.386, 6.022, 12.206], [2.111, 2.286, 15.623], [8.451, 0.747, 15.034], [3.888, 3.126, 18.07], [5.452, 7.163, 17.756], [3.455, 6.856, 12.645], [4.418, 5.361, 12.867], [0.562, 3.47, 15.997], [4.954, 3.982, 14.688], [9.942, 4.753, 16.401], [3.205, 2.995, 13.819], [8.61, 4.571, 17.668], [3.35, 4.719, 18.847], [7.232, 3.54, 18.478], [7.962, 2.12, 17.473], [7.195, 10.154, 19.736], [3.68, 3.481, 16.265], [7.781, 2.255, 15.695], [8.659, 3.663, 15.142], [7.302, 8.404, 11.869], [6.156, 2.487, 15.237], [9.571, 8.007, 13.364], [8.197, 9.79, 15.926]]}, "run_times": ["melt and quench of 2 cells with the learned potential PET-MAD, 64 runs (168 atoms): 2,061 to 5,232 s each on 4 vCPUs (AMD EPYC, Intel Xeon).", "r²SCAN relaxation, 128 runs (168 atoms): 105 to 713 s each on 16 vCPUs (AMD EPYC, Intel Xeon).", "HSE06 single point, 3 runs (168 atoms): 410 to 518 s each on 16 vCPUs (AMD EPYC)."]}